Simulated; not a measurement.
{"formula": "Na2Al2Si3O10·2H2O", "space_group": "Fdd2", "property": "lattice thermal conductivity", "of": {"temperature_K": 600}, "method": {"name": "the phonons' Boltzmann equation with three-phonon, four-phonon and isotope scattering, and wave-like tunnelling between branches, on forces from r²SCAN", "program": "The DFT code, phono3py 4.13 and FourPhonon 1.3, with our own scripts for the force constants", "known_error": "In our tests near 300 K, some in PBEsol, crystals that were too anharmonic for this method or had imaginary modes came out at 0.3 to 4 times the measured value."}, "notes": ["An element's sites are numbered in the order in which the structure lists them.", "Wavevectors q are in the reciprocal axes of the conventional cell.", "The remaining notes are on the crystal's structure and ground state.", "The gap in r²SCAN is typically 20 to 30% too narrow, by our tests."], "caution": "Some of these results are doubtful; see the notes after them.", "structure": {"cell": {"a": 18.266, "b": 18.591, "c": 6.585}, "sites": [["Na", "16b", 0.0297, 0.2193, 0], ["Al", "16b", 0.0366, 0.4054, 0.2523], ["H", "16b", 0.051, 0.3562, 0.8309], ["H", "16b", 0.1026, 0.3118, 0.6875], ["Si", "8a", 0, 0, 0.3672], ["Si", "16b", 0.0975, 0.0382, 0.9944], ["O", "16b", 0.0225, 0.4308, 0.0002], ["O", "16b", 0.0449, 0.0978, 0.8914], ["O", "16b", 0.0559, 0.3108, 0.7567], ["O", "16b", 0.0702, 0.0226, 0.2277], ["O", "16b", 0.0687, 0.3167, 0.2577], ["O", "16b", 0.0984, 0.4641, 0.3672]], "relaxed_in": "r²SCAN", "starting_structure": "a measured one from the Crystallography Open Database"}, "values": {"conductivity_W_per_m_K": null}, "ground_state": {"method": "r²SCAN", "program": "dft", "energy_above_hull_meV_per_atom": 0, "magnetic_order": "none"}, "notes_on_the_results": {"notes": ["The conductivity isn't settled, since the calculation gives its phonons a mean width of 27.7% of their frequencies, counting none as over 100%, which is too wide for the method, whose limit is 8%. That width may be the method's error, since the crystal has stiff bonds, with phonons up to 3703 cm⁻¹, and where such bonds swing, as in a molecular ion, this method can overstate four-phonon scattering. Without four-phonon scattering, whose calculated rates are unsure once they are so high, the mean width would be 4.7%. The fitted force constants give no imaginary phonon.", "The solution itself came to 1.82 W/(m K), as a mean over directions. That and the figures below may be far off, and count as no values. In our tests, crystals that were too anharmonic mostly came out at 0.4 to 0.9 times their measured conductivities, but CuI at 4 times. The force constants were fitted to the forces in 70 randomly displaced supercells, with Born charges found by perturbation theory with r²SCAN.", "By direction, the solution came to 1.96 W/(m K) along a, 1.60 along b and 1.91 along c.", "The heat capacity is 2.75 MJ/(m³ K). In displacements as large as classical thermal motion's, the cubic forces are 21% of the harmonic ones. The strongest bonds set that figure, which says little of a loosely held atom. Over all the modes, most of which carry little heat, the phonons' widths are on average 27.7% of their frequencies, and would be 4.7% without four-phonon scattering. Four-phonon collisions make 49% of the scattering of those that carry the heat.", "Half of the heat is carried by phonons below 48 cm⁻¹, and nine tenths below 286, in a spectrum that reaches 3703 and whose widest gap runs from 1622 to 3459. Half is carried by free paths of over 3.6 nm, in modes that hold 0.25% of the heat capacity. Half is carried by phonons that are faster than 3.2 km/s, and half by those that live longer than 1.1 ps. These medians follow whichever modes still carry the heat, so more scattering can raise them.", "By frequency, in steps of 50 cm⁻¹ from zero, the shares of the heat are 51, 21, 5, 6, 3, 4, 3 and 2%, with 4% above 400. By branch, counted from the lowest at each wavevector, the first 6 carry 18, 37, 10, 3, 2 and 1%, and the other 132 together 29%.", "These are the 8 modes with the largest shares of the heat on this mesh of 180 wavevectors, each with its number of equivalent wavevectors, its frequency, speed and lifetime, and their joint share: branch 2 at q = (1/3, 0, 0), ×2, 29 cm⁻¹, 4.7 km/s, 17 ps, 13.1%; branch 2 at q = (0, 1/3, 0), ×2, 29 cm⁻¹, 4.7 km/s, 13 ps, 9.6%; branch 1 at q = (1/3, 1/3, 0), ×4, 28 cm⁻¹, 3.1 km/s, 6.2 ps, 4.0%; branch 3 at q = (1/3, 0, 0), ×2, 35 cm⁻¹, 5.5 km/s, 3.4 ps, 3.6%; branch 3 at q = (0, 1/3, 0), ×2, 35 cm⁻¹, 5.8 km/s, 3.1 ps, 3.5%; branch 4 at q = (1/3, 1/3, 0), ×4, 57 cm⁻¹, 6.3 km/s, 0.76 ps, 2.0%; branch 2 at q = (2/3, 1/3, 0), ×4, 48 cm⁻¹, 3.8 km/s, 2.3 ps, 1.9%; branch 1 at q = (0, 1/3, 0), ×2, 21 cm⁻¹, 3.5 km/s, 4.5 ps, 1.9%. The modes nearest Γ also stand for the longer waves that the mesh misses, so their shares, and those of the lowest frequencies, depend on the mesh. The four-phonon rates are sampled at random, so the lifetime and share of a mode that is scattered mostly that way can be far off.", "It would be 26% higher without four-phonon scattering, the same with one isotope of each element, and 1% higher by relaxation times. Tunnelling between modes gives 83% of it, or 1.5 W/(m K), which is left out of the shares of the heat above. Our own correction for the longest sound waves, which phono3py's mesh samples poorly, gives 2% of the conductivity. In grains of 100 nm, whose walls scatter every phonon, it is 1.77 W/(m K), or 97% as much. That includes 1.5 W/(m K) of tunnelling, which was calculated again with the walls' scattering added to the modes' widths. Of the heat in those grains, tunnelling aside, half is carried below 56 cm⁻¹ and nine tenths below 304, and the lowest three branches carry 58%. With tunnelling, the conductivity within such a grain is 1.88 W/(m K) along a, 1.54 along b and 1.90 along c. Tunnelling isn't calculated again for the mean values without four-phonon scattering and with one isotope of each element, but is held at 1.5 W/(m K).", "By the fitted force constants, the lowest optical mode at Γ is 54 cm⁻¹, with 90% of its kinetic energy on O (31% on O4 and 28% on O1); and the lowest mode of the waves that double the cell, at q = (1/2, 1/2, 1/2), is 56 cm⁻¹, with 69% of its kinetic energy on O (18% on O4 and 17% on O1) and 14% on Si. A mode can be low because its atoms are heavy, so these shares needn't show which atom is held most loosely.", "At 600 K its phonons are strongly damped. Heat then also shifts their frequencies, which is left out, and can change the value by a third or more. The widths and the four-phonon share may be too high, and the conductivity too low, since the crystal has stiff bonds, with phonons up to 3703 cm⁻¹, and where such bonds swing, as in a molecular ion, this method can overstate four-phonon scattering. Hydrogen's zero-point motion is large, and its effect on the force constants is left out. In our test, r²SCAN gave LiH 1.5 times its measured conductivity, and NaH 3 times a pressed pellet's.", "A separate calculation of its harmonic spectrum, by frozen waves, found no imaginary mode at its own wavevectors.", "The remaining notes are on the crystal's structure and ground state.", "Learned potentials relaxed some other structures of this formula and put them higher, and DFT didn't calculate them, so one may still be lower."]}, "run_times": {"this_property": ["Drawing of randomly displaced supercells: 9 s on 4 vCPUs (Intel Xeon).", "r²SCAN single point, 74 runs: from 6 s (138 atoms, 2 k-points) to 35 s (230 atoms, 4 k-points) on 16 vCPUs, summing to 20 min.", "r²SCAN DFPT permittivity and Born charges with their ground state (46 atoms, 24 k-points, further k-points of its own for the field's response): 32 s on 16 vCPUs (AMD EPYC).", "phono3py and FourPhonon, phonon Boltzmann transport with three-phonon scattering and randomly sampled four-phonon processes, after a fit of force constants to given forces (46 atoms, 180 three-phonon q-points): 31 min on 16 vCPUs (AMD EPYC).", "Together these used 14 vCPU-hours."]}}